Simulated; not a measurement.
{"property": "capture of carriers at a defect's level", "host": "β-Si₃N₄", "formula": "Si3N4", "space_group": "P6_3/m", "defect": "Ge on a site of Si next to O on a site of N", "symbol": "Ge_Si–O_N", "level": "(-2/-3)", "lies_on": "site 2 of N's 2 kinds (3 Si at a mean 1.74 Å in the crystal)", "method": "Every value is calculated by DFT, and not measured, in our plane-wave PAW DFT code. Each is under its method's name: the screened hybrid HSE06; DD-r²SCAN, which is r²SCAN with a share of 1/ε∞ = 0.248 of unscreened exact exchange; the middle-range hybrid HISS; or plain r²SCAN, whose gap is too narrow. The cell has 168 sites, on r²SCAN's lattice, with one mean-value k-point and smooth cutoffs centred on 510 eV (HSE06 and HISS) and 540 eV (DD-r²SCAN and r²SCAN). Each charge's start came from a search of many sites, shapes and spins in r²SCAN and HSE06, on an earlier build. HSE06 relaxed those starts. To find two states that a downhill path joins, one charge's structure is then given the other charge and relaxed. Each method relaxed both states at those spins, and followed each along the line through the minima, with closed shells kept unpolarised. Lower electronic states were searched for at both minima's structures, and not at the other points. The points take a looser SCF tolerance than the default, which moved a test's energy by under 0.2 meV. Where the carrier leaves its orbital on the defect, the difference of the two curves is extended as a straight line. Levels have Kumagai and Oba's correction (Phys. Rev. B 89, 195205), and count from that method's own band edges. The ions beyond the cell are added, as a second vibration that a point charge displaces, to the relaxation energies, Huang–Rhys factors, light, barriers and cross-sections. Cross-sections follow Alkauskas, Yan and Van de Walle (Phys. Rev. B 90, 075202), on each method's anharmonic curves. All take HSE06's electron–phonon coupling with the bands within 26 meV of the edge, uncorrected for the cell's charge, and a point charge's Sommerfeld factor at HSE06's harmonic mean mass. That analysis is by our own code. There is no spin–orbit coupling, dispersion term, vibrational entropy or narrowing of the gap by vibrations.", "lab_check": {"result": "This kind missed most of the marks that were set before it was compared with measurements. Only its levels passed. The figures are HSE06's, mostly for Si, Ge and GaN, and no gate oxide or silicon nitride was checked.", "levels": "Passed in HSE06 and DD-r²SCAN, and missed in the other two. 55 of 57 were found, and missed by 0.13 eV on average (10% of the gap), and by up to 0.67. DD-r²SCAN's missed by 0.13, HISS's by 0.18 and r²SCAN's by 0.28. Differences within a host missed by 0.14 eV, which is 90% of their mean size, though those over 0.2 eV had the right sign in 93% of pairs. The only three in oxides (Ga₂O₃ and ZnO) were all about 0.4 eV too shallow (34 to 71% of their depth). HSE06's gaps of GaN and AlN are 8% too narrow, and the other hybrids' 5 to 16% too wide. Oxides' gaps may be further off.", "relaxation_energies": "Missed. 20 were too large by 0.17 eV on average (53% of the measured mean), as an offset and not a factor, and the other hybrids' were larger still. In GaN about 0.07 eV of that comes from how the measured ones are defined. Changes within a host were good to 28%, and those over 0.1 eV had the right sign in 96% of pairs. Ten phonon energies were 37% too low, largely as they leave out the ions beyond the cell.", "light": "Missed. All 16 energies were too low, by 0.45 eV on average (17%; DD-r²SCAN's missed by 12% and HISS's by 11%) and by up to 1.3 in ZnO, though changes over 0.2 eV within a host all had the right sign. Ten widths in GaN were within 11% on average, but their order was unreliable.", "cross_sections": "Missed badly. 30 of 44 got a value. The 16 that release under three times their relaxation energy were off by a median factor of 10, and by up to 10⁵. The other 14 were off by a median factor of about 6,000, and by up to 10¹⁰ or more, nearly all too low, as were all 7 at attractive centres.", "barriers": "Missed. The cross-sections' own had a value for only 11, which missed by 0.02 eV on average, or as much as their size. Of the 16 classical barriers on the curves, 8 were under 0.1 eV, and the rest were 0.12 to 2.3 eV. So a high barrier or a small cross-section here doesn't show that the real capture is slow."}, "known_error": "A random sample, of 69 levels of 25 defects, was repeated in HSE06 in a cell about twice as large, at one k-point. In gaps over 2 eV the levels moved by 0.3% of the gap on average, the relaxation energies by 1.5% of their mean and the barriers by 5% of theirs. In narrower gaps those were 1.3%, 7% and 27%, the last mostly in a few cases. Cross-sections typically moved under twofold, but at worst by over 10⁵ (in Ge). By the later, fuller set of those repeats, about one in nine distances between the minima, and one in seven Huang–Rhys factors, moved by 10% or more. Searching 26 crossings in all coordinates changed their barriers by about 20% of their mean, and lowered 5 by over 0.1 eV. In a small cell, VASP's HSE06 repeated 172 sums of the two relaxation energies to 0.3% of their mean in the wider gaps, and to 0.5% in the narrower. In one more it ended in another electronic state, and was 55% higher. A barrier that rests on an extended curve is rough. Searching 61 defects again, with three times the random moves, found a lower state at 7 of their 183 stable charges (4%).", "definitions": "Q is the mass-weighted distance along the straight line from the higher charge's minimum (x = 0) to the lower's (x = 1). A charge's relaxation energy is its energy at the other's structure above its own minimum. Its phonon energy is from the cell's curvature along Q about that minimum, and its Huang–Rhys factor counts the phonons in its relaxation. A barrier on the curves is the least classical energy at which the two states meet, with the carrier at its band's edge. Tunnelling or a crossing off the line can make a real activation energy far lower, and a repulsive centre's field adds to it. Marcus's is (released − λ)²/4λ, for the mean relaxation energy λ, where the two are within twofold. A capture is inverted if it releases more than the final charge's relaxation energy. Light's energies are vertical ones, between the level and that band's edge. They're given where they lie in the gap and both charges keep the carrier on the defect, and don't show that it glows. A width is at half height, for a Gaussian. It takes one vibration along the line for all those in the cell, and so is narrower than they would give wherever soft and stiff ones both take part. A cross-section is for direct capture by many phonons alone, into one final structure, and is the coefficient over √(3kT/m), with the density-of-states mass. It leaves out capture through excited or hydrogen-like states, other vibrations, Auger capture and light, so a real one can be far larger. The carrier is taken to be in its band, though many oxides trap holes by themselves. A host's atom between the sites, with an empty site beside it, has sometimes just swung aside by about 1 Å, with its bonds whole. A small v is a vacancy.", "notes_with_values_in_HSE06_unless_they_name_another_method": ["Some of these results are doubtful; see the notes after them."], "band_gap_eV": {"HSE06": 5.77, "DD-r²SCAN": 6.95, "HISS": 6.62, "r²SCAN": 4.99}, "level_above_valence_band_eV": {"HSE06": 3.43, "DD-r²SCAN": 4.08, "HISS": 4.0, "r²SCAN": 2.87}, "distance_between_the_minima_u½Å": {"HSE06": 1.66, "DD-r²SCAN": 1.78, "HISS": 1.81, "r²SCAN": 1.67}, "longest_move_of_an_atom_Å": {"HSE06": 0.19, "DD-r²SCAN": 0.21, "HISS": 0.22, "r²SCAN": 0.2}, "part_of_each_relaxation_energy_from_ions_beyond_the_cell_eV": 0.21, "states": [{"charge": -2, "net_spin_μB": 1, "structure_in_HSE06": "One Si lies between the sites, with 1 O at 1.65 Å and 3 N at 1.72 to 1.74 Å. One O lies between the sites, with 2 Si at 1.65 to 1.77 Å. One Ge lies on a 4-fold site of Si, with 3 N at 1.84 to 1.89 Å. A 4-fold site of Si is empty, 1.06 Å from the Si, 2.71 Å from the O and 3.27 Å from the Ge. A 3-fold site of N is empty, 2.54 Å from the Si, 1.87 Å from the O and 1.64 Å from the Ge. The two empty sites are 3.30 Å apart.", "relaxation_energy_eV": {"HSE06": 0.91, "DD-r²SCAN": 0.99, "HISS": 1.02, "r²SCAN": 0.89}, "phonon_energy_meV": {"HSE06": 45, "DD-r²SCAN": 44, "HISS": 44, "r²SCAN": 44}, "Huang_Rhys_factor": {"HSE06": 17.0, "DD-r²SCAN": 19.0, "HISS": 20.0, "r²SCAN": 17.0}}, {"charge": -3, "net_spin_μB": 0, "structure_in_HSE06": "One Si lies between the sites, with 1 O at 1.63 Å and 3 N at 1.73 to 1.75 Å. One O lies between the sites, with 2 Si at 1.63 to 1.77 Å. One Ge lies on a 4-fold site of Si, with 3 N at 1.85 to 1.91 Å and 1 Si at 2.48 Å. A 4-fold site of Si is empty, 1.04 Å from the Si, 2.68 Å from the O and 3.29 Å from the Ge. A 3-fold site of N is empty, 2.54 Å from the Si, 1.94 Å from the O and 1.66 Å from the Ge. The two empty sites are 3.30 Å apart. Of the host's other atoms, these have drawn together: Si–Si from 3.05 to 2.44 Å.", "relaxation_energy_eV": {"HSE06": 1.01, "DD-r²SCAN": 1.11, "HISS": 1.14, "r²SCAN": 1.0}, "phonon_energy_meV": {"HSE06": 53, "DD-r²SCAN": 53, "HISS": 54, "r²SCAN": 53}, "Huang_Rhys_factor": {"HSE06": 17.0, "DD-r²SCAN": 18.0, "HISS": 19.0, "r²SCAN": 17.0}}], "electron_capture": {"reaction": "Ge_Si–O_N(-2) + e⁻ → Ge_Si–O_N(-3)", "centre": "repulsive", "energy_released_eV": {"HSE06": 2.33, "DD-r²SCAN": 2.87, "HISS": 2.62, "r²SCAN": 2.12}, "Marcus's_barrier_eV": {"HSE06": 0.49, "DD-r²SCAN": 0.79, "HISS": 0.55, "r²SCAN": 0.37}, "emitted_light_eV": {"HSE06": 1.32, "DD-r²SCAN": 1.76, "HISS": 1.48, "r²SCAN": 1.12}, "its_width_at_0_K_eV": {"HSE06": 0.6, "DD-r²SCAN": 0.61, "HISS": 0.62, "r²SCAN": 0.59}, "absorbed_light_that_frees_the_carrier_eV": {"HSE06": 3.25, "DD-r²SCAN": 3.86, "HISS": 3.64, "r²SCAN": 3.01}, "doubts_on_the_cross_section": "A point charge overstates the repulsion of so heavy or weakly screened a carrier.", "direct_multiphonon_cross_section_at_300_K_cm²": {"HSE06": 1.9e-24, "DD-r²SCAN": "under 1e-24", "HISS": "under 1e-24", "r²SCAN": 1.4e-23}, "in_HSE06": {"coupling_eV_per_u½Å": 0.0099, "coupling_taken_at": "Ge_Si–O_N(-3)", "Sommerfeld_factor_at_300_K": 1.1e-05, "coefficient_at_300_K_cm³_per_s": 2.6e-17, "cross_section_cm²": {"150 K": "under 1e-24", "450 K": 2.8e-23}, "its_activation_energy_near_300_K_eV": 0.17}}, "hole_capture": {"reaction": "Ge_Si–O_N(-3) + h⁺ → Ge_Si–O_N(-2)", "centre": "attractive", "energy_released_eV": {"HSE06": 3.43, "DD-r²SCAN": 4.08, "HISS": 4.0, "r²SCAN": 2.87}, "barrier_rests_on_an_extended_curve_in": "DD-r²SCAN, HISS and r²SCAN", "barrier_on_the_curves_eV": {"HSE06": "not found, as too few points count", "DD-r²SCAN": "over 2.5", "HISS": "over 2.5"}, "Marcus's_barrier_eV": {"HSE06": 1.59, "DD-r²SCAN": 2.19, "HISS": 1.97, "r²SCAN": 0.98}, "emitted_light_eV": {"HSE06": 2.52, "DD-r²SCAN": 3.09, "HISS": 2.98, "r²SCAN": 1.98}, "its_width_at_0_K_eV": {"HSE06": 0.56, "DD-r²SCAN": 0.58, "HISS": 0.58, "r²SCAN": 0.55}, "absorbed_light_that_frees_the_carrier_eV": {"HSE06": 4.45, "DD-r²SCAN": 5.19, "HISS": 5.14, "r²SCAN": 3.87}, "doubts_on_the_cross_section": "An attractive centre often captures much faster through its hydrogen-like states.", "direct_multiphonon_cross_section_at_300_K_cm²": {"DD-r²SCAN": "under 1e-24", "HISS": "under 1e-24", "r²SCAN": 1.1e-20}, "in_HSE06": {"coupling_eV_per_u½Å": 0.084, "coupling_taken_at": "Ge_Si–O_N(-2)", "Sommerfeld_factor_at_300_K": 62.0}}, "agreement_between_methods": {"the_level_lies": {"in the gap's upper half": "HSE06, DD-r²SCAN, HISS and r²SCAN"}, "the_lower_barrier_on_the_curves_is": {"the electron's": "DD-r²SCAN, HISS and r²SCAN"}, "the_electron's_capture_is": {"inverted": "HSE06, DD-r²SCAN, HISS and r²SCAN"}, "the_hole's_capture_is": {"inverted": "HSE06, DD-r²SCAN, HISS and r²SCAN"}, "range_of_λ_among_the_hybrids_as_percent_of_its_mean": 12}, "atoms_in_HSE06": {"orbital_that_takes_the_carrier": "By Löwdin's projections at x = 0.5 and one k-point, which can make like atoms differ, it has 31% on Si3 (mostly p), 23% on Ge1 (mostly p) and 10% on Si2 (mostly p), and 2% on the half of the atoms that is furthest from the defect.", "bonds_and_near_distances_that_change_most_Å_from_-2_to_-3": ["Si3–Si2 2.744 → 2.441", "Si2–N9 1.810 → 1.927", "Si2–Ge1 2.579 → 2.479", "Si2–N8 1.987 → 2.082", "N7–Si2 1.812 → 1.868", "Si3–N10 1.730 → 1.779"], "columns": "atom | place at x = 0, in Å from the defect's middle | move to x = 1, in Å | moments at x = 0 and 1, in μB | Bader charges likewise", "nearest_atoms": ["Si1 | -0.92 -0.53 0.29 | 0.00 -0.02 -0.01 | 0.01 0.00 | 3.21 3.21", "O1 | -0.66 1.10 0.32 | -0.08 -0.03 -0.04 | 0.04 0.00 | -1.68 -1.68", "Ge1 | 1.37 0.14 -1.17 | -0.01 0.03 -0.04 | 0.17 0.00 | 1.40 1.19", "Si2 | 0.74 2.18 0.28 | 0.03 -0.17 0.08 | 0.12 0.00 | 2.74 2.74", "N1 | -0.16 -0.97 -1.19 | 0.00 -0.03 -0.02 | 0.01 0.00 | -2.18 -2.20", "N2 | -2.62 -0.79 0.29 | -0.01 -0.03 0.00 | 0.00 0.00 | -2.40 -2.40", "N3 | -0.12 -0.97 1.78 | 0.01 0.03 0.01 | 0.02 0.00 | -2.39 -2.38", "N4 | -1.21 -3.36 0.29 | 0.00 0.00 0.00 | 0.00 0.00 | -2.30 -2.31", "Si3 | 1.32 0.02 1.86 | -0.01 0.14 -0.01 | 0.30 0.00 | 2.37 1.90", "N5 | 2.71 -1.14 -1.19 | 0.00 0.00 -0.04 | 0.01 0.00 | -2.17 -2.19", "N6 | 1.27 0.97 -2.82 | 0.00 0.00 -0.06 | 0.05 0.00 | -2.19 -2.22", "N7 | 0.17 3.04 1.76 | -0.02 -0.01 0.02 | 0.02 0.00 | -2.37 -2.37", "N8 | 2.48 3.13 0.28 | 0.04 0.00 0.01 | 0.01 0.00 | -2.33 -2.32", "N9 | 0.16 3.04 -1.21 | 0.01 -0.03 0.03 | 0.01 0.00 | -2.37 -2.35", "N10 | 2.64 -1.09 1.75 | -0.02 0.05 0.00 | 0.03 0.00 | -2.39 -2.39"]}, "curves_in_HSE06": {"columns": "x | Q in u½Å | the cell's energy in eV above its own minimum, of Ge_Si–O_N(-2) | of Ge_Si–O_N(-3). Brackets mark a point that the curve leaves out, as one charge's electrons are changing their state there or before it, and a dash one that wasn't obtained.", "points": ["-2.10 | -3.49 | 2.617 | (5.512)", "-1.53 | -2.55 | 1.398 | 3.984", "-0.98 | -1.63 | 0.587 | 2.685", "-0.46 | -0.76 | 0.132 | 1.587", "0.00 | 0.00 | 0.000 | 0.806", "0.25 | 0.42 | 0.041 | 0.471", "0.50 | 0.83 | 0.169 | 0.218", "0.75 | 1.25 | 0.389 | 0.057", "1.00 | 1.66 | 0.705 | 0.000", "1.40 | 2.32 | 1.422 | 0.158", "1.77 | 2.93 | (2.309) | 0.623", "2.12 | 3.52 | – | 1.425", "2.48 | 4.11 | – | 2.630"]}, "host_crystal": {"primitive_cell_Å": ["0.0000 0.0000 -2.9061", "3.8027 -6.5865 0.0000", "-7.6055 0.0000 0.0000"], "supercell_matrix": [[0, 2, 1], [0, 1, -1], [-4, -1, 0]], "nearest_image_Å": 13.2, "means_over_directions_in_r²SCAN": {"optical_permittivity": 4.02, "static_permittivity": 7.75, "mean_longitudinal_optical_phonon_meV": 130}, "masses_of_one_band_and_valley_in_HSE06": {"electron": {"density_of_states": 0.71, "harmonic_mean": 0.47}, "hole": {"density_of_states": 1.0, "harmonic_mean": 0.96}}}, "notes_on_the_results": {"notes_with_values_in_HSE06_unless_they_name_another_method": ["This Ge_Si–O_N(-2) lies 1.86 eV above the lowest that was found at that charge, which lies on site 1 of N's 2 kinds (3 Si at a mean 1.73 Å in the crystal). The level between the two charges' lowest states, which needs a change of site, is at 5.29 eV from the valence band's edge.", "In Ge_Si–O_N(-2), O has left its site.", "Ge_Si–O_N(-2) is never the lowest charge (a negative U), by at least 0.33 eV: -1 and -3 are equal at 5.62 eV from the valence band's edge, though their lowest states and its own aren't all on one kind of site.", "In Ge_Si–O_N(-3), O has left its site."]}, "run_times": ["HSE06 relaxation and search for lower electronic states in our DFT code, 4 runs (168 atoms): 20 to 25 s each on one H100.", "HSE06 in our DFT code: both charges' relaxations, the points of both curves, and the searches for lower electronic states (168 atoms): 126 s on one H100.", "HSE06 relaxation of the perfect supercell, and band edges in the primitive cell, in our DFT code (168 atoms): 12 s on one H200.", "HSE06 electron–phonon couplings with the band edges in our DFT code (168 atoms): 113 s on one H100.", "DD-r²SCAN in our DFT code: both charges' relaxations, the points of both curves, and the searches for lower electronic states (168 atoms): 189 s on one H100.", "DD-r²SCAN relaxation of the perfect supercell, and band edges in the primitive cell, in our DFT code (168 atoms): 16 s on one H200.", "HISS in our DFT code: both charges' relaxations, the points of both curves, and the searches for lower electronic states (168 atoms): 186 s on one H100.", "HISS relaxation of the perfect supercell, and band edges in the primitive cell, in our DFT code (168 atoms): 27 s on one H200.", "r²SCAN in our DFT code: both charges' relaxations, the points of both curves, and the searches for lower electronic states (168 atoms): 674 s on 32 vCPUs (AMD EPYC 9755).", "r²SCAN relaxation of the perfect supercell, and band edges in the primitive cell, in our DFT code (168 atoms): 9 s on 32 vCPUs (AMD EPYC)."]}